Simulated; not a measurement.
{"formula": "Li2Ga7", "space_group": "Cm", "property": "electric field gradients and quadrupole couplings", "method": {"name": "r²SCAN", "program": "dft", "known_error": "In our tests on 74 crystals, 83 quadrupole couplings of various elements lay typically 10% from the measured ones, and within 25% four times in five, though small ones can be far off."}, "notes": ["The gradients are for atoms at rest. Vzz is the tensor's principal value of largest size. A coupling is the size of eQVzz/h, for the isotope's tabulated quadrupole moment Q (Stone, IAEA, INDC(NDS)-0833, 2021). A site's number counts its element's sites in the structure's order."], "caution": "Some of these results are doubtful; see the notes after them.", "structure": {"cell": {"a": 12.177, "b": 8.37, "c": 7.361, "beta": 114.98}, "sites": [["Li", "2a", 0, 0, 0], ["Li", "2a", 0.2366, 0, 0.8625], ["Li", "4b", 0.3096, 0.3, 0.486], ["Ga", "2a", 0.0403, 0, 0.4451], ["Ga", "2a", 0.2089, 0, 0.3044], ["Ga", "2a", 0.4239, 0, 0.5625], ["Ga", "2a", 0.6096, 0, 0.2023], ["Ga", "2a", 0.6333, 0, 0.548], ["Ga", "2a", 0.8239, 0, 0.1822], ["Ga", "4b", 0.0632, 0.2408, 0.6643], ["Ga", "4b", 0.176, 0.2433, 0.0782], ["Ga", "4b", 0.2846, 0.3379, 0.8588], ["Ga", "4b", 0.4541, 0.1582, 0.889]], "relaxed_in": "r²SCAN", "starting_structure": "a calculated one from the Materials Project"}, "values": {"sites": {"Li1": {"Vzz_1e21_V_per_m2": -0.06, "asymmetry": 0.9, "isotope": "7Li", "quadrupole_coupling_size_MHz": 0.058, "highest_NQR_line_MHz": 0.033}, "Li2": {"Vzz_1e21_V_per_m2": 0.049, "asymmetry": 0.7, "isotope": "7Li", "quadrupole_coupling_size_MHz": 0.047, "highest_NQR_line_MHz": 0.025}, "Li3": {"Vzz_1e21_V_per_m2": 0.045, "asymmetry": 0.67, "isotope": "7Li", "quadrupole_coupling_size_MHz": 0.044, "highest_NQR_line_MHz": 0.024}, "Ga1": {"Vzz_1e21_V_per_m2": -1.1, "asymmetry": 0.63, "Vzz_axis": "at 17° to its shortest bond (to Ga)", "isotope": "69Ga", "quadrupole_coupling_size_MHz": 4.57, "highest_NQR_line_MHz": 2.43}, "Ga2": {"Vzz_1e21_V_per_m2": 3.09, "asymmetry": 0.83, "Vzz_axis": "at 88° to its shortest bond (to Ga)", "isotope": "69Ga", "quadrupole_coupling_size_MHz": 12.8, "highest_NQR_line_MHz": 7.07}, "Ga3": {"Vzz_1e21_V_per_m2": -5.23, "asymmetry": 0.47, "Vzz_axis": "towards a neighbouring Ga", "isotope": "69Ga", "quadrupole_coupling_size_MHz": 21.6, "highest_NQR_line_MHz": 11.2}, "Ga4": {"Vzz_1e21_V_per_m2": -5.51, "asymmetry": 0.58, "Vzz_axis": "towards a neighbouring Ga", "isotope": "69Ga", "quadrupole_coupling_size_MHz": 22.8, "highest_NQR_line_MHz": 12.0}, "Ga5": {"Vzz_1e21_V_per_m2": -4.76, "asymmetry": 0.14, "Vzz_axis": "at 15° to its shortest bond (to Ga)", "isotope": "69Ga", "quadrupole_coupling_size_MHz": 19.7, "highest_NQR_line_MHz": 9.88}, "Ga6": {"Vzz_1e21_V_per_m2": -5.0, "asymmetry": 0.62, "Vzz_axis": "at 13° to its shortest bond (to Ga)", "isotope": "69Ga", "quadrupole_coupling_size_MHz": 20.7, "highest_NQR_line_MHz": 11.0}, "Ga7": {"Vzz_1e21_V_per_m2": -6.21, "asymmetry": 0.46, "Vzz_axis": "towards a neighbouring Ga", "isotope": "69Ga", "quadrupole_coupling_size_MHz": 25.7, "highest_NQR_line_MHz": 13.3}, "Ga8": {"Vzz_1e21_V_per_m2": -4.3, "asymmetry": 0.29, "Vzz_axis": "towards a neighbouring Ga", "isotope": "69Ga", "quadrupole_coupling_size_MHz": 17.8, "highest_NQR_line_MHz": 9.01}, "Ga9": {"Vzz_1e21_V_per_m2": -3.95, "asymmetry": 0.61, "Vzz_axis": "at 17° to its shortest bond (to Ga)", "isotope": "69Ga", "quadrupole_coupling_size_MHz": 16.3, "highest_NQR_line_MHz": 8.67}, "Ga10": {"Vzz_1e21_V_per_m2": -3.7, "asymmetry": 0.82, "Vzz_axis": "at 16° to its shortest bond (to Ga)", "isotope": "69Ga", "quadrupole_coupling_size_MHz": 15.3, "highest_NQR_line_MHz": 8.47}}}, "ground_state": {"method": "r²SCAN", "program": "dft", "energy_above_hull_meV_per_atom": 0, "magnetic_order": "none"}, "notes_on_the_results": {"notes": ["By Löwdin's projections, Ga3's p orbital along the axis of Vzz holds 0.77 electrons, and the two across it 0.67 each on average; Ga4's p orbital along the axis of Vzz holds 0.77 electrons, and the two across it 0.65 each on average; Ga7's p orbital along the axis of Vzz holds 0.79 electrons, and the two across it 0.66 each on average. These counts move charge from anions to cations, so they compare only between sites with like neighbours, and to about 0.03 electron. In our tests an imbalance of under 0.2 electron followed the gradient poorly.", "Where the asymmetry is near 1, Vzz's sign and axis say little.", "The remaining notes are on the crystal's structure and ground state.", "The crystal's relaxation moved far from the starting structure.", "In r²SCAN, a gap as narrow as this crystal's is often half the real one, or less."]}, "run_times": {"this_property": ["r²SCAN single point with electric field gradients (18 atoms, 5×5×5 k-mesh): 15 s on 16 vCPUs (Intel Xeon).", "r²SCAN single point (18 atoms, 5×5×5 k-mesh): 22 s on 16 vCPUs (Intel Xeon).", "Together these used 9.9 vCPU-minutes."]}}